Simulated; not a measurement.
{"formula": "HfTiNi", "space_group": "Cmcm", "property": "electric field gradients and quadrupole couplings", "method": {"name": "r²SCAN", "program": "our DFT code", "known_error": "In our tests on 74 crystals, none a known magnet or with a U, 83 quadrupole couplings lay typically 10% from the measured ones, but small ones can be far off, and in four salts with nearly degenerate d orbitals Fe's Mössbauer splittings were mostly 1.6 to 3 times too large."}, "notes": ["The gradients are for atoms at rest. Vzz is the tensor's principal value of largest size. A coupling is the size of eQVzz/h, for the isotope's tabulated quadrupole moment Q (Stone, IAEA, INDC(NDS)-0833, 2021).", "Spin–orbit coupling is left out, which can move the gradients at and beside Hf. In our tests it moved some heavy elements' by next to nothing, and Bi's in Bi₂Se₃ by over half.", "The gradient at Ni is less sure than the known error says. In our repeats of gradients over 0.3 × 10²¹ V/m² that passed our other checks, our DFT code's and VASP's sizes differed by over a quarter at 17 of 48 sites of Ni and 12 of 44 of Ir, against 4% of all others.", "The gradients are those of the magnetic state, whose order, uneven filling of the orbitals or slight distortion can give a site a gradient or an asymmetry that the structure's symmetry forbids. Where it makes a site's atoms differ, the largest is given. An NQR line leaves out the hyperfine field of that order, which would split it."], "caution": "Some of these results are doubtful; see the notes after them.", "structure": {"cell": {"a": 4.354, "b": 10.176, "c": 4.379}, "sites": [["Hf", "4c", 0, 0.1, 0.25], ["Ti", "4c", 0, 0.4088, 0.25], ["Ni", "4c", 0, 0.752, 0.25]], "relaxed_in": "r²SCAN", "starting_structure": "a calculated one from the Alexandria database"}, "values": {"sites": {"Hf": {"Vzz_1e21_V_per_m2": 8.13, "asymmetry": 0.19, "isotope": "177Hf", "quadrupole_coupling_size_MHz": 662, "highest_NQR_line_MHz": 141}, "Ti": {"Vzz_1e21_V_per_m2": 1.48, "asymmetry": 0.37, "Vzz_axis": "along b", "isotope": "49Ti", "quadrupole_coupling_size_MHz": 8.83, "highest_NQR_line_MHz": 1.87}, "Ni": {"Vzz_1e21_V_per_m2": -1.25, "asymmetry": 0.22, "isotope": "61Ni", "quadrupole_coupling_size_MHz": 4.88, "highest_NQR_line_MHz": 2.46}}}, "ground_state": {"method": "r²SCAN", "program": "our DFT code", "energy_above_hull_meV_per_atom": 81, "magnetic_order": "antiferromagnetic", "kind_of_order_is_decided_in_this_method": false}, "notes_on_the_results": {"notes": ["At Hf and Ni, a coarser mesh of k-points may change the gradient by up to a quarter, or by 0.04 × 10²¹ V/m² where it is small.", "The remaining notes are on the crystal's structure and ground state.", "The magnetic order is undecided, since the lowest states are too close to rank with confidence. Only some starts reach its moments, and DFT often gives such a metal moments that the real one lacks, so this one's may not be real."]}, "run_times": {"this_property": ["Our DFT code, r²SCAN single point with electric field gradients, 2 runs (6 atoms, spin-polarised): 2.3 min (2,112 k-points) and 4.4 min (4,320 k-points) on 16 vCPUs (AMD EPYC)."]}}